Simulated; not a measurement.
{"series": "Core levels after adsorption of MeSH on hydroxylated amorphous oxides", "what_changes": "the oxide", "about": "These values are gathered from the members' own records, and the series may have further members that aren't given here. A pair of members is compared in the methods that have both. The methods disagree on it if two put it in opposite orders, each by more than any stated margin, and it's otherwise too close to tell if one is within that margin. Signs are counted likewise. A percentage is null where the mean size is within the margin. Agreement between methods doesn't show that they're right.", "quantities": [{"quantity": "S 2p3/2 binding energy from the clean face's vacuum level, in eV", "methods_and_checks": ["Plane-wave PAW DFT in VASP 6.6.1, as the difference of total energies with and without a core hole, corrected on a surface for the hole's periodic images. Each functional takes the same structure, which r²SCAN+rVV10 in our DFT code relaxed, mostly from a learned potential's proposal. Each element's binding energies are tied to one measured line, so the functionals' agreement on their size shows little, and it's their changes between members that test them. The runs have a frozen core, and on our test molecules r²SCAN's 2p shifts of Al, Si, P and S were on average 6 to 7% larger than all-electron PySCF's, by up to 0.6 eV, and some metals' were off by as large a share or more. A small shift whose initial- and final-state parts nearly cancel can be off by a larger one. A member with unlike atoms of an element gives the sort that its note names. Unless the quantity names an element, that atom can be of another element from one member to the next, as the one that binds comes first. Outside metals each face has its own zero, its vacuum level, so a change of binding energy between faces includes that of their potentials, and spectra wouldn't show it as it stands. Members can differ in their site and coverage, and their own records have the known errors."], "members": [{"member": "amorphous Al₂O₃ with 7.2 OH per nm²", "note": "2p3/2 of S in MeSH, bonded to H and C, and to Al of the surface; its sort is unchecked against measurements", "r²SCAN": 169.62, "HSE06": 169.67, "PBEsol": 169.57}, {"member": "amorphous HfO₂ with 6.7 OH per nm²", "note": "2p3/2 of S in MeSH, bonded to H and C, and to Hf of the surface; its sort is unchecked against measurements", "r²SCAN": 168.47, "HSE06": 168.53, "PBEsol": 168.4}], "agreement": {"margin": 0.1, "all methods": {"on_each_member's_sign": {"agree": 2, "disagree": 0}, "on_each_pair's_order": {"agree": 1, "disagree": 0}}, "HSE06 against r²SCAN": {"on_each_member's_sign": {"agree": 2, "disagree": 0}, "on_each_pair's_order": {"agree": 1, "disagree": 0}, "mean_difference": 0.055, "mean_absolute_difference_as_percent_of_the_mean_size": 0.0, "mean_absolute_difference_in_changes_between_members_as_percent_of_their_mean_size": 0.9}, "PBEsol against r²SCAN": {"on_each_member's_sign": {"agree": 2, "disagree": 0}, "on_each_pair's_order": {"agree": 1, "disagree": 0}, "mean_difference": -0.06, "mean_absolute_difference_as_percent_of_the_mean_size": 0.0, "mean_absolute_difference_in_changes_between_members_as_percent_of_their_mean_size": 1.7}}}, {"quantity": "shift from free MeSH's S bonded to H and C, in eV", "methods_and_checks": ["Plane-wave PAW DFT in VASP 6.6.1, as the difference of total energies with and without a core hole, corrected on a surface for the hole's periodic images. Each functional takes the same structure, which r²SCAN+rVV10 in our DFT code relaxed, mostly from a learned potential's proposal. Each element's binding energies are tied to one measured line, so the functionals' agreement on their size shows little, and it's their changes between members that test them. The runs have a frozen core, and on our test molecules r²SCAN's 2p shifts of Al, Si, P and S were on average 6 to 7% larger than all-electron PySCF's, by up to 0.6 eV, and some metals' were off by as large a share or more. A small shift whose initial- and final-state parts nearly cancel can be off by a larger one. A member with unlike atoms of an element gives the sort that its note names. Unless the quantity names an element, that atom can be of another element from one member to the next, as the one that binds comes first. Outside metals each face has its own zero, its vacuum level, so a change of binding energy between faces includes that of their potentials, and spectra wouldn't show it as it stands. Members can differ in their site and coverage, and their own records have the known errors."], "members": [{"member": "amorphous Al₂O₃ with 7.2 OH per nm²", "note": "2p3/2 of S in MeSH, bonded to H and C, and to Al of the surface; counted from free MeSH's S bonded to H and C; its sort is unchecked against measurements", "r²SCAN": 0.16, "HSE06": 0.2, "PBEsol": 0.06}, {"member": "amorphous HfO₂ with 6.7 OH per nm²", "note": "2p3/2 of S in MeSH, bonded to H and C, and to Hf of the surface; counted from free MeSH's S bonded to H and C; its sort is unchecked against measurements", "r²SCAN": -0.99, "HSE06": -0.94, "PBEsol": -1.11}], "agreement": {"margin": 0.1, "all methods": {"on_each_member's_sign": {"agree": 1, "disagree": 0, "too_close_to_tell": 1}, "on_each_pair's_order": {"agree": 1, "disagree": 0}}, "HSE06 against r²SCAN": {"on_each_member's_sign": {"agree": 2, "disagree": 0}, "on_each_pair's_order": {"agree": 1, "disagree": 0}, "mean_difference": 0.045, "mean_absolute_difference_as_percent_of_the_mean_size": 7.8, "mean_absolute_difference_in_changes_between_members_as_percent_of_their_mean_size": 0.9}, "PBEsol against r²SCAN": {"on_each_member's_sign": {"agree": 1, "disagree": 0, "too_close_to_tell": 1}, "on_each_pair's_order": {"agree": 1, "disagree": 0}, "mean_difference": -0.11, "mean_absolute_difference_as_percent_of_the_mean_size": 19.1, "mean_absolute_difference_in_changes_between_members_as_percent_of_their_mean_size": 1.7}}}, {"quantity": "C 1s binding energy from the clean face's vacuum level, in eV", "methods_and_checks": ["Plane-wave PAW DFT in VASP 6.6.1, as the difference of total energies with and without a core hole, corrected on a surface for the hole's periodic images. Each functional takes the same structure, which r²SCAN+rVV10 in our DFT code relaxed, mostly from a learned potential's proposal. Each element's binding energies are tied to one measured line, so the functionals' agreement on their size shows little, and it's their changes between members that test them. The runs have a frozen core, and on our test molecules r²SCAN's 2p shifts of Al, Si, P and S were on average 6 to 7% larger than all-electron PySCF's, by up to 0.6 eV, and some metals' were off by as large a share or more. A small shift whose initial- and final-state parts nearly cancel can be off by a larger one. A member with unlike atoms of an element gives the sort that its note names. Unless the quantity names an element, that atom can be of another element from one member to the next, as the one that binds comes first. Outside metals each face has its own zero, its vacuum level, so a change of binding energy between faces includes that of their potentials, and spectra wouldn't show it as it stands. Members can differ in their site and coverage, and their own records have the known errors."], "members": [{"member": "amorphous Al₂O₃ with 7.2 OH per nm²", "note": "1s of C in MeSH, bonded to 3 H and S; its sort is unchecked against measurements", "r²SCAN": 291.09, "HSE06": 291.13, "PBEsol": 291.0}, {"member": "amorphous HfO₂ with 6.7 OH per nm²", "note": "1s of C in MeSH, bonded to 3 H and S; its sort is unchecked against measurements", "r²SCAN": 290.39, "HSE06": 290.44, "PBEsol": 290.28}], "agreement": {"margin": 0.1, "all methods": {"on_each_member's_sign": {"agree": 2, "disagree": 0}, "on_each_pair's_order": {"agree": 1, "disagree": 0}}, "HSE06 against r²SCAN": {"on_each_member's_sign": {"agree": 2, "disagree": 0}, "on_each_pair's_order": {"agree": 1, "disagree": 0}, "mean_difference": 0.045, "mean_absolute_difference_as_percent_of_the_mean_size": 0.0, "mean_absolute_difference_in_changes_between_members_as_percent_of_their_mean_size": 1.4}, "PBEsol against r²SCAN": {"on_each_member's_sign": {"agree": 2, "disagree": 0}, "on_each_pair's_order": {"agree": 1, "disagree": 0}, "mean_difference": -0.1, "mean_absolute_difference_as_percent_of_the_mean_size": 0.0, "mean_absolute_difference_in_changes_between_members_as_percent_of_their_mean_size": 2.9}}}, {"quantity": "shift from free MeSH's C bonded to 3 H and S, in eV", "methods_and_checks": ["Plane-wave PAW DFT in VASP 6.6.1, as the difference of total energies with and without a core hole, corrected on a surface for the hole's periodic images. Each functional takes the same structure, which r²SCAN+rVV10 in our DFT code relaxed, mostly from a learned potential's proposal. Each element's binding energies are tied to one measured line, so the functionals' agreement on their size shows little, and it's their changes between members that test them. The runs have a frozen core, and on our test molecules r²SCAN's 2p shifts of Al, Si, P and S were on average 6 to 7% larger than all-electron PySCF's, by up to 0.6 eV, and some metals' were off by as large a share or more. A small shift whose initial- and final-state parts nearly cancel can be off by a larger one. A member with unlike atoms of an element gives the sort that its note names. Unless the quantity names an element, that atom can be of another element from one member to the next, as the one that binds comes first. Outside metals each face has its own zero, its vacuum level, so a change of binding energy between faces includes that of their potentials, and spectra wouldn't show it as it stands. Members can differ in their site and coverage, and their own records have the known errors."], "members": [{"member": "amorphous Al₂O₃ with 7.2 OH per nm²", "note": "1s of C in MeSH, bonded to 3 H and S; counted from free MeSH's C bonded to 3 H and S; its sort is unchecked against measurements", "r²SCAN": -0.51, "HSE06": -0.47, "PBEsol": -0.61}, {"member": "amorphous HfO₂ with 6.7 OH per nm²", "note": "1s of C in MeSH, bonded to 3 H and S; counted from free MeSH's C bonded to 3 H and S; its sort is unchecked against measurements", "r²SCAN": -1.21, "HSE06": -1.15, "PBEsol": -1.33}], "agreement": {"margin": 0.1, "all methods": {"on_each_member's_sign": {"agree": 2, "disagree": 0}, "on_each_pair's_order": {"agree": 1, "disagree": 0}}, "HSE06 against r²SCAN": {"on_each_member's_sign": {"agree": 2, "disagree": 0}, "on_each_pair's_order": {"agree": 1, "disagree": 0}, "mean_difference": 0.05, "mean_absolute_difference_as_percent_of_the_mean_size": 5.8, "mean_absolute_difference_in_changes_between_members_as_percent_of_their_mean_size": 2.9}, "PBEsol against r²SCAN": {"on_each_member's_sign": {"agree": 2, "disagree": 0}, "on_each_pair's_order": {"agree": 1, "disagree": 0}, "mean_difference": -0.11, "mean_absolute_difference_as_percent_of_the_mean_size": 12.8, "mean_absolute_difference_in_changes_between_members_as_percent_of_their_mean_size": 2.9}}}, {"quantity": "shift from the substrate's own line, of a surface atom that the species has changed, in eV", "methods_and_checks": ["Plane-wave PAW DFT in VASP 6.6.1, as the difference of total energies with and without a core hole, corrected on a surface for the hole's periodic images. Each functional takes the same structure, which r²SCAN+rVV10 in our DFT code relaxed, mostly from a learned potential's proposal. Each element's binding energies are tied to one measured line, so the functionals' agreement on their size shows little, and it's their changes between members that test them. The runs have a frozen core, and on our test molecules r²SCAN's 2p shifts of Al, Si, P and S were on average 6 to 7% larger than all-electron PySCF's, by up to 0.6 eV, and some metals' were off by as large a share or more. A small shift whose initial- and final-state parts nearly cancel can be off by a larger one. A member with unlike atoms of an element gives the sort that its note names. Unless the quantity names an element, that atom can be of another element from one member to the next, as the one that binds comes first. Outside metals each face has its own zero, its vacuum level, so a change of binding energy between faces includes that of their potentials, and spectra wouldn't show it as it stands. Members can differ in their site and coverage, and their own records have the known errors."], "members": [{"member": "amorphous Al₂O₃ with 7.2 OH per nm²", "note": "2p3/2 of surface Al bonded to 5 O, and to S of the species; its sort is unchecked against measurements", "r²SCAN": 0.62, "HSE06": 0.64, "PBEsol": 0.59}, {"member": "amorphous HfO₂ with 6.7 OH per nm²", "note": "4f7/2 of surface Hf bonded to 6 O, and to S of the species; its sort is unchecked against measurements", "r²SCAN": 0.21, "HSE06": 0.22, "PBEsol": 0.19}], "agreement": {"margin": 0.1, "all methods": {"on_each_member's_sign": {"agree": 2, "disagree": 0}, "on_each_pair's_order": {"agree": 1, "disagree": 0}}, "HSE06 against r²SCAN": {"on_each_member's_sign": {"agree": 2, "disagree": 0}, "on_each_pair's_order": {"agree": 1, "disagree": 0}, "mean_difference": 0.015, "mean_absolute_difference_as_percent_of_the_mean_size": 3.6, "mean_absolute_difference_in_changes_between_members_as_percent_of_their_mean_size": 2.4}, "PBEsol against r²SCAN": {"on_each_member's_sign": {"agree": 2, "disagree": 0}, "on_each_pair's_order": {"agree": 1, "disagree": 0}, "mean_difference": -0.025, "mean_absolute_difference_as_percent_of_the_mean_size": 6.0, "mean_absolute_difference_in_changes_between_members_as_percent_of_their_mean_size": 2.4}}}]}